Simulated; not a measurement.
{"formula": "AgInI4", "space_group": "I-4", "property": "Bader charges", "method": {"name": "r²SCAN+rVV10, with Bader's analysis of the density", "program": "our DFT code", "known_error": "In our tests on over 100 crystals, our DFT code's and VASP's mean charges of an element differed by 0.01 e in the median, and by about 0.3 e at most, in perchlorates, where our DFT code's match a calculation with all the electrons."}, "notes": ["A Bader charge is not an oxidation state: in a salt it's usually smaller, and in an alloy it also counts how the atoms share the space.", "Our own script averages the atoms' charges, and gives any maximum of the density on a bond between two like atoms of a non-metal or metalloid to those atoms.", "The values leave out spin–orbit coupling.", "The remaining notes are on the crystal's structure and ground state.", "r²SCAN+rVV10 puts Cu's and Ag's filled d levels too high, so such a compound's gap is typically 1 to 2 eV too narrow, and can close.", "With spin–orbit coupling a gap in r²SCAN+rVV10 is usually too narrow, so it needn't be nearer the real one than the gap without."], "structure": {"cell": {"a": 6.283, "c": 12.161}, "sites": [["Ag", "2a", 0, 0, 0], ["In", "2c", 0, 0.5, 0.25], ["I", "8g", 0.2378, 0.2261, 0.3757]], "relaxed_in": "r²SCAN+rVV10", "starting_structure": "a calculated one, made by putting other elements into a structure from the Materials Project or the Crystallography Open Database and relaxing it with the learned potential PET-OMat"}, "values": {"mean_charges_e": {"Ag": 0.32, "In": 1.14, "I": -0.37}, "mean_basin_volumes_Å3": {"Ag": 25.3, "In": 21.8, "I": 48.2}}, "ground_state": {"method": "r²SCAN+rVV10", "program": "our DFT code", "energy_above_hull_meV_per_atom": 0, "magnetic_order": "none"}, "run_times": {"this_property": ["Our DFT code, r²SCAN+rVV10 single point with Bader charges (6 atoms, 144 k-points): 24 s on 4 vCPUs (Intel Xeon)."]}}